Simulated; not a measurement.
{"formula": "SmPO4", "space_group": "P2_1/c", "property": "relaxed structure and ground state", "method": {"name": "HSEsol", "program": "our DFT code", "in_general": "The crystal is relaxed with density functional theory in our DFT code, a plane-wave PAW code, using HSEsol, a hybrid of PBEsol with a quarter of exact exchange at short range, with spin. DFT starts from a learned potential's guess (PET-MAD or PET-OMat) where that lies near the starting structure, and from the starting structure too where the guess goes far. A few collinear magnetic orders are tried wherever a moment survives, and the relaxation keeps the starting symmetry unless such an order lowers it. All this is at 0 K, for perfectly ordered crystals, without zero-point energy, spin–orbit coupling, a Hubbard U or long-range dispersion forces. Here r²SCAN relaxes each crystal first and searches its magnetic orders. HSEsol then relaxes it again on a coarser k-mesh, and its energy is corrected to the usual mesh by the change that r²SCAN shows between the two. In HSE06, where we tested it, that leaves an error of about 2 meV per atom in an insulator, and up to 20 in a metal. Where both functionals give a crystal no moments and a gap of over 0.15 eV, and r²SCAN shows that the coarser mesh displaces its structure, that is corrected in the same way.", "caveats": ["Holding 4f in the core can leave false steps in formation energy against La and Lu, which keep it in the valence. We haven't measured them in HSEsol. A frozen 4f shell overstates the lanthanides' contraction. In our r²SCAN tests against measured cells, insulators' volumes were typically 2% too large with Pr or Nd and 1 to 2% too small with Dy to Tm, against 0.5% too large with Y, La or Lu.", "HSEsol keeps HSE06's screening length, which HSE06's authors chose partly by its agreement with 13 solids' measured band gaps, and this crystal may have been among them.", "Our PAW files hold the 4f electrons of Sm in the core, as those of a trivalent ion, so its 4f moments and levels are left out unless a method treats that shell by name."]}, "notes": ["Sm is calculated as trivalent, with its 4f electrons held in the core, so their moment and levels are left out. Its PAW file is pslibrary's, regenerated by Quantum ESPRESSO 7.5's atomic code with an added f projector that was set by agreement with VASP.", "Holding 4f in the core can leave false steps in formation energy against La and Lu, which keep it in the valence. We haven't measured them in HSEsol. A frozen 4f shell overstates the lanthanides' contraction. In our r²SCAN tests against measured cells, insulators' volumes were typically 2% too large with Pr or Nd and 1 to 2% too small with Dy to Tm, against 0.5% too large with Y, La or Lu."], "values": {"volume_Å3_per_atom": 11.59, "density_g_per_cm3": 5.86, "formation_energy_eV_per_atom": -3.244, "band_gap_eV": 7.62, "least_direct_gap_eV": 7.68, "magnetic_order_without_4f_moments": "none"}, "structure": {"cell": {"a": 6.298, "b": 6.845, "c": 7.976, "beta": 126.02}, "sites": [["Sm", "4e", 0.1847, 0.1554, 0.2824], ["P", "4e", 0.3099, 0.6614, 0.1973], ["O", "4e", 0.117, 0.6655, 0.6169], ["O", "4e", 0.1865, 0.5027, 0.2496], ["O", "4e", 0.3402, 0.6024, 0.0273], ["O", "4e", 0.4097, 0.2112, 0.1221]], "relaxed_in": "HSEsol", "starting_structure": "a measured one from the Crystallography Open Database", "before_relaxation": {"space_group": "P2_1/c", "cell": {"a": 6.365, "b": 6.888, "c": 8.049, "beta": 126.3}, "sites": [["Sm", "4e", 0.1834, 0.1564, 0.2815], ["P", "4e", 0.3096, 0.6618, 0.1966], ["O", "4e", 0.1186, 0.6659, 0.6178], ["O", "4e", 0.1906, 0.502, 0.2501], ["O", "4e", 0.3354, 0.6025, 0.0252], ["O", "4e", 0.4104, 0.2125, 0.1217]]}}, "measured": ["Measured at an unlisted temperature: a = 6.365 Å, b = 6.888 Å, c = 8.049 Å and β = 126.30° (Ni et al., American Mineralogist 80, 21, 1995; COD 9001651). The relaxed volume is 2.2% smaller. In the measured cell, the relaxed fractional coordinates put every atom within 0.03 Å of its measured place."], "notes_on_the_results": {"notes": ["Relaxed SmPO₄: space group P2_1/c, 24 atoms in the primitive cell, 11.59 Å³ per atom, 5.86 g/cm³", "Neighbours: Sm has 9 O at 2.37 to 2.75 Å [1 more O at 3.19 Å]. P has 4 O (1 at 1.52, 2 at 1.53 and 1 at 1.54 Å). O1 has 1 P at 1.54 Å and 3 Sm (1 at 2.47, 1 at 2.58 and 1 at 2.75 Å). O2 has 1 P at 1.53 Å and 2 Sm at 2.39 and 2.43 Å. O3 has 1 P at 1.53 Å and 2 Sm at 2.37 and 2.46 Å. O4 has 1 P at 1.52 Å and 2 Sm at 2.38 and 2.43 Å. The shortest Sm–Sm distance is 4.00 Å.", "Formation energy: −3.244 eV per atom, from rhombohedral Sm (space group R-3m), black P (space group Cmce; measured enthalpies start from red P or else from white P, which lies higher) and O₂ molecules.", "Magnetism: no moments. Sm's 4f moment is left out, since its 4f electrons are held in the core.", "r²SCAN had relaxed the crystal to 11.88 Å³ per atom.", "Band gap (HSEsol): 7.62 eV, indirect, from the zone-boundary point k = (0.5, 0, 0) to Γ. The least direct gap is 7.68 eV, at Γ. On this structure r²SCAN's gap is 6.55 eV, and its least direct gap is 6.61 eV. Here k is in the reciprocal axes of the conventional cell."]}, "run_times": {"this_calculation": ["The learned potential PET-OMat, first guess at the structure, which DFT may not use (24 atoms): 10 s on 4 vCPUs (AMD EPYC).", "Our DFT code, r²SCAN single point, 2 runs (24 atoms): 7 s (12 k-points) and 18 s (36 k-points, spin-polarised) on 4 vCPUs (AMD EPYC).", "Our DFT code, r²SCAN single point, 2 runs (24 atoms, 144 k-points): 14 s each on 16 vCPUs (Intel Xeon).", "Our DFT code, r²SCAN relaxation (24 atoms, 36 k-points, 5 steps): 20 s on 16 vCPUs (Intel Xeon).", "Our DFT code, HSEsol relaxation (24 atoms, 12 k-points, 6 steps): 4.0 min on 16 vCPUs (Intel Xeon).", "Our DFT code, r²SCAN single point with band energies (24 atoms, 36 k-points, bands at 85 k-points): 8 s on 16 vCPUs (AMD EPYC).", "Our DFT code, r²SCAN single point with band energies (24 atoms, 36 k-points, bands at 11 k-points): 11 s on 4 vCPUs (AMD EPYC).", "Our DFT code, HSEsol single point with band energies (24 atoms, 3×3×3 k-mesh, bands at 2 k-points): 1.7 min on 16 vCPUs (Intel Xeon).", "Together these used 1.8 vCPU-hours."]}}